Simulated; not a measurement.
{"formula": "WS2", "space_group": "R3m", "property": "point defect", "of": {"defect": "Ta on W's site"}, "method": {"name": "r²SCAN+rVV10 supercell at one k-point, searched from several starting structures in PBEsol, corrected for its size, and set against HSE06's band edges", "program": "VASP 6.6.1, with our DFT code for the band edges and the permittivity, and pydefect 0.10.1 for the correction", "known_error": "Twenty-four acceptors' levels were 0.26 eV from measured ones on average, and mostly too deep; formation energies were 0.5 eV off for Schottky and Frenkel pairs, nearly all in halides, and a like calculation of neutral oxygen vacancies was 0.8 eV off."}, "notes": ["Charges from +1 to −1 were calculated, in a supercell of 48 atoms whose images lie 9.6 Å apart. There, at one mean-value k-point, away from Γ, VASP relaxed eight defect structures with PBEsol, and then, with r²SCAN+rVV10, the best at each charge that the defect held. A relaxation stops, often at its first step in the second functional, once it is predicted to gain under 4 meV more in the first or 8 meV in the second, and that gain is counted. One that runs out of steps may have up to 50 meV left. The size correction (after Kumagai and Oba) uses a static permittivity of 5.5 to 13.4 by axis.", "Where Ta has a partly filled d or f shell, its levels are less sure, since r²SCAN misplaces such a shell.", "Only the nearest neighbours are listed, so longer bonds may be left out.", "The remaining notes are on the crystal's structure and ground state.", "The gap in r²SCAN+rVV10 is typically 20 to 30% too narrow, by our tests.", "With spin–orbit coupling a gap in r²SCAN+rVV10 is usually too narrow, so it needn't be nearer the real one than the gap without."], "caution": "Some of these results are doubtful; see the notes after them.", "values": {"host_band_gap_eV": 1.61, "stable_charges": [0, -1], "transition_levels": [{"charges": "0/-1", "above_valence_band_eV": 0.09, "below_conduction_band_eV": 1.51, "kind": "shallow acceptor"}], "formation_energy_with_fermi_level_at_valence_band_top_eV": {"0": 0.02, "-1": 0.11}, "formation_energy_with_fermi_level_in_mid_gap_eV": -0.7, "growth_for_these_energies": {"favours_the_defect": "most", "chemical_potentials_from_elements_at_0_K_eV": {"Ta": -3.16, "W": -2.28}, "in_equilibrium_with": ["solid TaS₂ from the Materials Project"]}}, "structure": {"cell": {"a": 3.172, "c": 18.714}, "sites": [["W", "3a", 0, 0, 0], ["S", "3a", 0, 0, 0.2499], ["S", "3a", 0, 0, 0.4168]], "relaxed_in": "r²SCAN+rVV10", "starting_structure": "a measured one from the Crystallography Open Database"}, "ground_state": {"method": "r²SCAN+rVV10", "program": "our DFT code", "energy_above_hull_meV_per_atom": 0, "magnetic_order": "none"}, "notes_on_the_results": {"notes": ["Aligned by the mean electrostatic potential, HSE06's valence-band top lies 0.23 eV below r²SCAN+rVV10's, and its conduction-band bottom 0.20 eV above r²SCAN+rVV10's, whose gap is 1.18 eV with the supercell's settings. These values leave out spin–orbit coupling, which narrows the ground state's gap by 0.13 eV. Unless it is said below, a deep level stays put while those edges move, so its depth changes by that edge's shift.", "The level (0/−1) is shallow: no deeper state of its hole was found by a search that began in PBEsol, and a hydrogen-like model with a calculated band mass of 0.67 free-electron masses binds it by roughly 0.092 eV.", "At a charge of −1, it has 6 S at 2.44 Å, where W had 6 S at 2.41 Å.", "With the Fermi level at the valence-band top, the formation energy is 0.95 eV at a charge of +1. By these runs that charge is never stable, and in a larger cell the defect may not keep it.", "With the Fermi level less than 1.50 eV below the conduction-band bottom its energy is below zero, so it would form until it had pushed the Fermi level back."]}, "run_times": {"this_property": ["Our DFT code, r²SCAN single point, 2 runs (3 atoms): 2 s (196 k-points) and 3 s (722 k-points) on 4 vCPUs (AMD EPYC).", "Our DFT code, r²SCAN single point with band energies, 3 runs (3 atoms): from 3 s (196 k-points, bands at 37 k-points) to 4 s (196 k-points, bands at 151 k-points) on 4 vCPUs (AMD EPYC), summing to 10 s.", "Our DFT code, HSE06 single point with band energies (3 atoms, 432 k-points, bands at 2 k-points): 15 s on 16 vCPUs (AMD EPYC).", "Our DFT code, r²SCAN DFPT Γ-point phonons, permittivity and Born charges with their ground state (3 atoms, 338 k-points, further k-points of its own for the field's response): 11 s on 4 vCPUs (AMD EPYC).", "pydefect, finite-size charge corrections, 8 runs: 1 to 2 s each on 4 vCPUs (AMD EPYC), summing to 14 s.", "Its runs, timed or not, include those on the perfect crystal, and any on an element, but not those behind its hull of competing phases."]}}